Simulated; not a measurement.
{"property": "adsorption energy", "adsorbate": "Ta(NtBu)(NEt2)3", "adsorbate_name": "(tert-butylimido)tris(diethylamido)tantalum", "adsorbate_formula": "C16H39N4Ta", "surface": "bare cubic TaN(100), distorted", "series": ["Adsorption of compounds of Ta on bare cubic TaN(100), distorted, changing the ligands"], "definition": "The energy of the slab with one adsorbate, less those of the relaxed clean slab and the free adsorbate, so that a negative one means binding. It has no zero-point, thermal or spin–orbit term.", "method": "Plane-wave PAW DFT, with a dipole correction and Gaussian smearing of 0.2 eV, extrapolated to none. r²SCAN+rVV10 relaxed the slabs at a cutoff of 570 eV with a shifted 2×2 mesh, and their energies are single points with a shifted 3×3 mesh. rev-vdW-DF2 and vdW-DF2 each relaxed the lowest structure and its references again, with no search of its own (so a looser form may be lower in it) and with the slab scaled to its own lattice, at 510 eV (570 for vdW-DF2). The free adsorbate is in a box, at Γ with 0.01 eV of smearing, relaxed from a conformer that the learned potential OrbMol chose. The DFT code's cutoffs are the middle of a smooth edge, and its single points have its search for lower electronic states. The slab's runs have no spin.", "slab": "The slab was cut from the bulk crystal, with 3 atomic layers. The lowest is held at the bulk's places. The best arrangements from annealing with the learned potential PET-MAD-S were at most 0.01 eV lower in DFT. Its pattern was then repeated in a wider cell. Its cell has 72 Ta and 72 N, and one adsorbate on one side, which is 0.43 per nm².", "search": "The learned potential PET-MAD with D3 and another learned potential proposed poses from 240 starts and 48 further moves. DFT took a few steps in 10 trials, and went on to relax 4. The search was for the whole molecule, and didn't look for its reactions, whose products may lie much lower. Starts were put in contact, so a barrier may lie between the gas and a structure here.", "known_errors": "Against 5 measured energies of small molecules on RuO₂, IrO₂ and TiN, r²SCAN+rVV10 failed our check. It missed them by 0.47 eV on average (41% of their mean), mostly binding too strongly. The other methods' errors in the energies were 31% in rev-vdW-DF2, 17% in vdW-DF2 and 36% in RPBE. None of those adsorbates had Ta. Against the RPA on its own structures, on Cu, Ru, Mo and TiN, r²SCAN+rVV10 bound molecules more strongly by 0.42 eV on average (44%, in 38 cases), and atoms and radicals by 0.45 eV (12%, in 17). rev-vdW-DF2 did so by 21% and 13%. In 70 random cases, two searches that were at least as thorough as this one differed by over 0.05 eV in five (by up to 1.2 eV, or about 50%), and in a sixth only one of them found a minimum with the molecule whole. So a lower structure is missed in a few per cent or more. In 25 cases, 1.3 to 2 times the area moved the energy by 0.02 eV on average (1%), and 0.19 at most. On ten metallic faces two more held layers moved CO's and O's energies by 0.06 eV on average (2%), and by 0.13 at most. ", "notes": ["Real cubic TaN has vacancies. This perfect, thin slab distorts, which lifts one top N in four and lowers the energy by about 0.17 eV for each top Ta. That pattern is a smaller cell's, not a measured one, and an adsorbate can change it.", "The energies here count from a higher, metastable form."], "adsorption_energy_eV": {"r²SCAN+rVV10": -3.88, "rev-vdW-DF2": -3.07, "vdW-DF2": -1.98}, "agreement": "The 3 functionals agree on the sign. They span 1.90 eV, or 49% of r²SCAN+rVV10's value.", "log10_of_the_desorption_rate_per_s": {"about": "Only an estimate, which takes the binding energy for the barrier. Its prefactor of 1e16 per second is assumed, and could be off by two or three powers of ten. Each 0.1 eV of error in the energy is about another, and r²SCAN+rVV10 mostly binds too strongly, so the true rate is probably higher, and may lie outside the range. A reaction may come first.", "150 °C": {"r²SCAN+rVV10": -30, "range_over_the_functionals": [-30, -8]}, "300 °C": {"r²SCAN+rVV10": -18, "range_over_the_functionals": [-18, -1]}}, "in_r²SCAN+rVV10": {"geometry": {"about": "A bond here is a distance within 0.4 Å of the sum of two covalent radii, or 0.3 Å with H.", "binding": "Its Ta is bonded to 1 N of the surface; 3 of its N are each bonded to 1 Ta of the surface; 1 of its H is bonded to 1 Ta of the surface.", "bonds_to_the_surface": {"adsorbate Ta (which had bonds to 4 N) to surface N (which had bonds to 5 Ta)": {"ang": [1.92], "bond_index_ICOBI": [1.07]}, "adsorbate N (which had bonds to 1 C and 1 Ta) to surface Ta (which had 5 N among its neighbours)": {"ang": [2.15], "bond_index_ICOBI": [0.69]}, "adsorbate N (which had bonds to 2 C and 1 Ta) to surface Ta (which had 5 N among its neighbours)": {"ang": [2.31, 2.34], "bond_index_ICOBI": [0.46, 0.46]}, "adsorbate H (which had bonds to 1 C) to surface Ta (which had 5 N among its neighbours)": {"ang": [2.24], "bond_index_ICOBI": [0.06]}}, "height_of_its_lowest_N_over_the_outermost_N_ang": 1.72, "its_most_changed_bonds_free_and_adsorbed_ang": {"Ta–N": [[2.015, 2.318], [2.0, 2.267], [1.782, 1.938], [1.984, 2.036]], "C–N": [[1.434, 1.487], [1.458, 1.485], [1.461, 1.486], [1.459, 1.484]], "C–H": [[1.1, 1.082], [1.092, 1.107], [1.101, 1.088], [1.1, 1.111]]}, "largest_move_in_the_slab_but_for_H_ang": {"N": 0.37}, "shortest_distance_to_its_periodic_images_ang": 4.63}, "parts_of_the_energy_eV": {"straining_the_slab": 1.33, "straining_the_adsorbate": 5.37, "between_its_periodic_images_without_the_slab": -0.01, "joining_the_two_in_those_shapes": -10.57}, "rVV10's_term_within_the_whole_eV": -1.87, "bader_charges_e": {"net_on_the_adsorbate's_atoms": -0.48, "at_its_closest_bonds_before_and_after": {"adsorbate Ta (which had bonds to 4 N)": [2.5, 2.42], "surface N (which had bonds to 5 Ta)": [-1.67, -1.69], "adsorbate N (which had bonds to 1 C and 1 Ta)": [-1.32, -1.35], "adsorbate N (which had bonds to 2 C and 1 Ta)": [-1.25, -1.23]}}, "dipole_of_the_free_adsorbate_debye": 1.63, "work_function_clean_and_covered_eV": [3.35, 2.46], "d_band_centre_of_the_clean_site_from_the_fermi_level_eV": {"Ta": 0.53}, "other_relaxed_structures": [{"binding": "Its Ta is bonded to 1 N of the surface; 2 of its N are each bonded to 1 Ta of the surface; 1 of its H is bonded to 1 Ta of the surface; 1 of its C is bonded to 1 Ta of the surface.", "closest_bonds": ["adsorbate Ta (which had bonds to 4 N) to surface N (which had bonds to 5 Ta), 2.13 Å", "adsorbate N (which had bonds to 2 C and 1 Ta) to surface Ta (which had 5 N among its neighbours), 2.32 Å"], "energy_from_the_same_zero_eV": -2.9}], "structure": {"about": "In Å, from the slab's nearest atom, with z along the outward normal.", "cell_ang": [[17.549, 0.0, 0.0], [-4.387, 13.161, 0.0], [0.0, 0.0, 29.0]], "adsorbate": ["Ta -0.51 -0.04 1.85", "C -4.53 -1.13 2.34", "C -3.59 0.07 2.49", "C -4.46 1.32 2.24", "C -3.10 0.08 3.94", "N -2.43 0.01 1.57", "H -4.89 -1.20 1.31", "H -5.42 -0.99 2.97", "H -4.07 -2.08 2.63", "H -5.17 1.46 3.05", "H -5.06 1.17 1.34", "H -3.88 2.24 2.13", "H -2.45 0.93 4.15", "H -2.56 -0.84 4.15", "H -3.95 0.13 4.63", "C 0.58 1.17 5.65", "C 0.37 -0.13 4.87", "N 0.73 -0.07 3.46", "C 2.18 0.08 3.23", "C 3.11 -0.93 3.91", "H -0.04 1.97 5.25", "H 1.63 1.50 5.61", "H 0.33 1.02 6.70", "H -0.68 -0.41 4.95", "H 0.93 -0.93 5.37", "H 2.51 1.08 3.53", "H 2.36 0.03 2.15", "H 3.04 -0.88 4.99", "H 4.14 -0.67 3.63", "H 2.93 -1.95 3.60", "C 0.87 -3.42 3.51", "C 0.86 -2.97 2.06", "N -0.36 -2.28 1.58", "C -1.57 -2.91 2.18", "C -1.73 -4.43 2.06", "H 1.85 -3.84 3.74", "H 0.14 -4.21 3.70", "H 0.68 -2.60 4.20", "H 1.04 -3.87 1.44", "H 1.72 -2.32 1.85", "H -1.60 -2.65 3.25", "H -2.41 -2.43 1.71", "H -1.99 -4.88 3.02", "H -2.58 -4.71 1.41", "H -0.84 -4.94 1.68", "C -1.93 4.20 1.96", "C -1.32 2.88 2.43", "N -0.24 2.25 1.63", "C 1.04 2.74 2.19", "C 1.31 4.24 2.16", "H -1.21 4.89 1.53", "H -2.42 4.72 2.79", "H -2.76 4.00 1.26", "H -2.13 2.17 2.52", "H -0.93 3.03 3.44", "H 1.08 2.44 3.24", "H 1.86 2.23 1.68", "H 2.35 4.44 2.40", "H 1.07 4.70 1.19", "H 0.69 4.79 2.87"], "nearest_atoms_of_the_slab": ["N 0.00 0.00 0.00", "Ta -2.33 0.04 -0.58", "Ta -2.53 4.54 -0.90", "N 1.98 2.18 -0.61", "Ta -0.30 -2.10 -0.73", "Ta -0.24 2.13 -0.71", "Ta 2.10 4.39 -0.89", "Ta -2.67 -4.37 -0.92", "N -2.51 -2.19 -0.68", "N -0.27 4.39 -0.82", "N -4.65 0.02 -0.83", "Ta -4.84 2.26 -0.90", "Ta -4.69 -2.35 -0.91", "Ta 1.92 -4.50 -0.89", "N -0.33 -4.36 -0.78", "N 1.98 -2.20 -0.72", "N -6.88 2.21 -0.19", "N -2.53 2.26 -0.75", "N -4.71 -4.36 -0.17", "N -4.72 4.47 -0.58", "N -2.45 6.61 -0.25", "N 1.89 6.61 -0.75", "N -2.51 -6.56 -0.78", "N -6.90 -2.13 -0.73", "Ta -6.93 0.17 -0.91", "N 4.13 4.42 -0.13", "Ta 1.86 -0.01 -0.92", "Ta -0.40 6.65 -0.90"]}}, "as_the_other_functionals_relaxed_it": {"rev-vdW-DF2": {"lattice_longer_by_percent": 0.4, "binding": "Its Ta is bonded to 1 N of the surface; 3 of its N are each bonded to 1 Ta of the surface; 2 of its H are each bonded to 1 Ta of the surface.", "bond_from_its_Ta_to_N_ang": 1.93}, "vdW-DF2": {"lattice_longer_by_percent": 2.9, "binding": "Its Ta is bonded to 1 N of the surface; 3 of its N are each bonded to 1 Ta of the surface.", "bond_from_its_Ta_to_N_ang": 1.94}}, "orbital_levels_from_the_vacuum_eV": {"about": "An empty level within 1.2 eV of the vacuum is left out.", "r²SCAN+rVV10": {"free_adsorbate": {"highest_filled": -4.75}}}, "runs_below": "They are those on the slab with its adsorbate, and any that ran out of memory. The references' had like inputs, and are left out with their warnings. The first steps were stopped after six on purpose, which the DFT code can call a failure.", "run_times": ["run in the DFT code that needed more memory, 3 runs: 37 to 309 s each on 8 vCPUs (AMD EPYC).", "relaxations with a learned potential, and not DFT (204 atoms): 103 s on one shared H100.", "search for poses with the learned potential PET-MAD-S 1.6.0 and D3 (204 atoms): 2,496 s on 16 vCPUs (Intel Xeon).", "r²SCAN+rVV10 first steps from several poses in the DFT code, 3 runs (204 atoms): 2,023 to 4,399 s each on 16 vCPUs (AMD EPYC, Intel Xeon).", "r²SCAN+rVV10 relaxation, 5 runs (204 atoms): 3,554 to 6,168 s each on 16 vCPUs (AMD EPYC, Intel Xeon).", "run in the DFT code that needed more memory, 3 runs: 549 to 2,678 s each on 32 vCPUs (AMD EPYC).", "r²SCAN+rVV10 single point (204 atoms): 1,323 s on 60 vCPUs (Intel Xeon).", "r²SCAN+rVV10 single point (204 atoms): 937 s on 32 vCPUs (Intel Xeon).", "rev-vdW-DF2 relaxation (204 atoms): 2,679 s on 16 vCPUs (AMD EPYC).", "rev-vdW-DF2 single point (204 atoms): 345 s on 32 vCPUs (AMD EPYC).", "vdW-DF2 relaxation (204 atoms): 5,099 s on 16 vCPUs (AMD EPYC).", "vdW-DF2 single point (204 atoms): 457 s on 32 vCPUs (AMD EPYC).", "run in the DFT code that needed more memory: 1,047 s on 16 vCPUs (AMD EPYC)."]}